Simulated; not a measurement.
{"formula": "Y2MgMnO6", "space_group": "C2/m", "property": "relaxed structure and formation energy", "method": {"name": "r²SCAN+U (U = 1.7 eV on Mn)", "program": "dft", "known_error": "On oxides and halides with a U in our tests, it missed measured formation enthalpies by 0.03 eV per atom and volumes by 1% on average. Its competing phases and elements may have used any of our builds. Put on one zero, their energies agreed within 0.13 meV per atom in nine of ten, but about one magnetic run in fifty ended in another state."}, "notes": ["A learned potential took the relaxation's first steps, and DFT finished it. No distortion of lower symmetry was looked for, except any that an order of spins or orbitals brings, so the crystal may be unstable against one.", "The hull is built from a list of measured and predicted phases of these elements, in the same method. Most of those were relaxed by a learned potential and then loosely by DFT, which in a few left the potential's cell as it was.", "The energies of the metals with a U, and of O₂, F₂ and Cl₂, each have a shift that is fitted to measured formation enthalpies.", "A label such as O1 counts that element's sites, in the structure's order.", "The formation energy is relative to hcp Y (ferromagnetic in r²SCAN, unlike the real metal; the moments lower that metal by about 40 meV per Y atom), hcp Mg, Mn's fitted energy and O₂'s fitted energy.", "Its gap is called direct or indirect in the zone of the magnetic cell, which is twice as large as the crystal's primitive cell and folds its bands.", "In our tests on oxides, the gap in r²SCAN with a U missed measured ones by 0.5 eV on average, and was about as often too wide as too narrow.", "r²SCAN+U can choose the wrong magnetic order, or give one to a crystal that really has none."], "values": {"formation_energy_eV_per_atom": -3.178, "energy_above_hull_meV_per_atom": 49, "band_gap_eV": 3.12, "gap_is_direct": false, "least_direct_gap_eV": 3.23, "density_g_per_cm3": 5.38, "volume_Å3_per_atom": 10.89, "magnetic_order": "antiferromagnetic", "kind_of_order_is_decided_in_this_method": true, "net_moment_μB_per_formula_unit": 0.0, "dimensions_of_bonding": 3, "is_polar": false, "nearest_neighbours_Å": {"Mn–O": 1.88, "Mg–O": 2.0, "Y–O": 2.22}, "neighbours": {"Y": "7 O (5 at 2.22 to 2.32 and 2 at 2.74 Å) [5 more O at 3.05 to 3.14 Å]", "Mg": "6 O (4 at 2.00 and 2 at 2.08 Å) [MgO₆ octahedron, angles 85 to 95°]", "Mn": "6 O (4 at 1.88 and 2 at 1.91 Å) [MnO₆ octahedron]", "O1": "1 Mn at 1.91 Å, 1 Mg at 2.08 Å and 3 Y (1 at 2.22 and 2 at 2.74 Å)", "O2": "1 Mn at 1.88 Å, 1 Mg at 2.00 Å and 2 Y at 2.31 and 2.32 Å"}, "shortest_distances_of_other_pairs_Å": {"Y–Mn": 3.18, "Y–Mg": 3.22, "Y–Y": 3.62, "Mg–Mn": 3.77}, "lowest_mixture_of_other_formulas": [{"formula": "Y2Mn2O7", "space_group": "Fd-3m", "share_of_atoms": 0.458, "formation_energy_eV_per_atom": -2.906, "structure_is_from": "the Materials Project"}, {"formula": "Y2O3", "space_group": "Ia-3", "share_of_atoms": 0.292, "formation_energy_eV_per_atom": -3.96, "structure_is_from": "the Materials Project"}, {"formula": "Mg6MnO8", "space_group": "Fm-3m", "share_of_atoms": 0.25, "formation_energy_eV_per_atom": -2.85, "structure_is_from": "the Materials Project"}], "energy_above_that_mixture_meV_per_atom": 22}, "structure": {"cell": {"a": 9.269, "b": 5.312, "c": 5.358, "beta": 124.35}, "sites": [["Y", "4i", 0.2486, 0, 0.7279], ["Mg", "2a", 0, 0, 0], ["Mn", "2d", 0, 0.5, 0.5], ["O", "4i", 0.2624, 0, 0.1562], ["O", "8j", 0.0608, 0.2553, 0.3206]], "relaxed_in": "r²SCAN+U (U = 1.7 eV on Mn)", "before_relaxation": {"source": "a calculated one from the Alexandria database", "space_group": "C2/m", "cell": {"a": 9.413, "b": 5.383, "c": 5.412, "beta": 124.11}, "sites": [["Y", "4i", 0.2488, 0, 0.725], ["Mg", "2a", 0, 0, 0], ["Mn", "2d", 0, 0.5, 0.5], ["O", "4i", 0.2626, 0, 0.1526], ["O", "8j", 0.0634, 0.2548, 0.3225]]}}, "notes_on_the_results": {"notes": ["Through its 7 O, Y shares edges with 4 Y, 3 Mg and 3 Mn, and corners with 2 Y, 1 Mg and 1 Mn. Through its 6 O, Mg shares edges with 6 Y, and corners with 2 Y and 6 Mn. Through its 6 O, Mn shares edges with 6 Y, and corners with 2 Y and 6 Mg.", "The crystal lies 49 meV per atom above another structure of this formula, one from Alexandria in space group P2_1/c. That structure has a formation energy of −3.226 eV per atom and 10.9 Å³ per atom, and is listed with 20 atoms in its primitive cell. On its own mesh of k-points, that structure's gap is 3.0 eV in r²SCAN+U (a full calculation may find another magnetic order, and a gap that differs by about 1 eV).", "Occupations of the d shells' natural orbitals, out of 1 for each spin, with U = 1.7 eV on Mn: Mn, majority 0.99 × 3, 0.48, 0.47 and minority 0.33 × 2, 0.13 × 2, 0.12."]}, "run_times": {"relaxation_and_ground_state": ["The learned potential PET-OMat, first guess at the structure, which DFT may not use (10 atoms): 9 s on 4 vCPUs (AMD EPYC).", "r²SCAN+U single point, 10 runs: from 8 s (10 atoms, 72 k-points, spin-polarised, light settings) to 23 s (20 atoms, 60 k-points, spin-polarised, light settings) on 4 vCPUs, summing to 2.0 min.", "r²SCAN+U single point, 5 runs (spin-polarised): from 7 s (20 atoms, 54 k-points, light settings) to 26 s (20 atoms, 192 k-points) on 16 vCPUs (AMD EPYC), summing to 62 s.", "r²SCAN+U relaxation (10 atoms, 72 k-points, spin-polarised, 6 steps): 8 s on 16 vCPUs (AMD EPYC).", "r²SCAN+U single point with band energies, 3 runs (20 atoms, 192 k-points, spin-polarised): from 20 s (bands at 15 k-points) to 39 s (bands at 154 k-points) on 16 vCPUs (AMD EPYC), summing to 80 s.", "Together these used 49 vCPU-minutes."]}}